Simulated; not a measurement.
{"formula": "Ba3Bi2TeO9", "space_group": "P-3c1", "property": "refractive index and optical absorption", "method": {"name": "r²SCAN by independent particles, moved to HSE06's gap, without excitons, local fields, phonons or spin–orbit coupling", "program": "dft", "known_error": "In our tests on 54 crystals with direct gaps over 1.2 eV, it missed the refractive index measured below the gap by 3% on average, while Abbe numbers were about a quarter too high, and absorption near the edge was often only half the measured."}, "notes": ["If p, d or f levels of Bi and Te form a band edge, spin–orbit coupling mixes them, which can brighten a weak or forbidden transition, though not one that parity forbids, and can shrink the spread between polarisations.", "The onsets share the error of HSE06's gap. In our tests on 56 compounds of Tl, Pb or Bi, HSE06 without spin–orbit coupling missed the measured gap by 0.5 eV on average, and was usually too wide.", "The remaining notes are on the crystal's structure and ground state.", "With spin–orbit coupling a gap in r²SCAN is usually too narrow, so it needn't be nearer the real one than the gap without."], "caution": "Some of these results are doubtful; see the notes after them.", "structure": {"cell": {"a": 6.212, "c": 14.819}, "sites": [["Ba", "2a", 0, 0, 0.25], ["Ba", "4d", "1/3", "2/3", 0.081], ["Bi", "4d", "1/3", "2/3", 0.3324], ["Te", "2b", 0, 0, 0], ["O", "6f", 0.4459, 0, 0.25], ["O", "12g", 0.0759, 0.2857, 0.9248]], "relaxed_in": "r²SCAN", "starting_structure": "a measured one from the Crystallography Open Database"}, "values": {"refractive_index_at_long_wavelengths": 2.19, "electronic_permittivity": 4.82, "refractive_index_at_589_nm": 2.3, "refractive_index_at_589_nm_by_polarisation": {"across c": 2.32, "along c": 2.27}, "birefringence_at_long_wavelengths": 0.047, "birefringence_at_589_nm": 0.05, "abbe_number": 14, "onset_of_direct_absorption_at_1_per_μm_eV": 3.38, "onset_above_band_gap_eV": 0.28, "onset_of_direct_absorption_at_10_per_μm_eV": 3.59, "direct_absorption_at_589_nm_per_μm": 0, "efficiency_of_an_ideal_solar_cell_0.5_μm_thick_by_direct_absorption_percent": 1.7}, "ground_state": {"method": "r²SCAN", "program": "dft", "energy_above_hull_meV_per_atom": 0, "magnetic_order": "none"}, "notes_on_the_results": {"notes": ["Every transition is moved up by 0.52 eV, which makes the least direct gap 3.26 eV, as in HSE06. The band gap in HSE06 is 3.11 eV, and without phonons nothing is absorbed between the two.", "The transition across r²SCAN's least direct gap, at Γ, is forbidden or nearly so: its Kane energy 2|p|²/m is under 0.01 eV. The first transition at that point whose mean Kane energy is 1 eV or more lies 0.13 eV higher.", "Some polarisation reaches 1 per μm at 3.36 eV, and at 3.56 eV all of them do, a spread of 0.20 eV. By axis, it is first reached at 3.56 eV across c and 3.36 eV along c.", "Up to 10 eV, the mean ε₂, smoothed, has peaks of 4.6 at 3.9 eV, 4.8 at 5.4 eV, 4.4 at 7.3 eV and 5.7 at 9.3 eV.", "Sunlight (AM1.5G) offers 1.3 mA/cm² above the band gap of 3.11 eV, of which a film 500 nm thick on a mirror, with no reflection at its front, absorbs 0.6 by direct transitions. With only the radiative loss of a perfect absorber with that gap, a film's efficiency would be 1.7%.", "Spin–orbit coupling, which is left out, narrows the least direct gap by 0.88 eV, and may move the onsets by as much. The Abbe number would be lower, with the edge so near to blue light. A solar cell's efficiency could be far from this one.", "The remaining notes are on the crystal's structure and ground state.", "Without spin–orbit coupling, a wide gap in r²SCAN of an oxide of Bi is typically within about 10% of the measured edge of absorption."]}, "run_times": {"this_property": ["HSE06 single point with band energies (30 atoms, 36 k-points, bands at 3 k-points): 60 s on 16 vCPUs (AMD EPYC).", "r²SCAN single point with independent-particle optics, 2 runs (30 atoms, 50 k-points): 36 s (1 k-point for the optics, 80 empty bands) and 34 min (131 empty bands) on 4 vCPUs (AMD EPYC).", "Together these used 2.6 vCPU-hours."]}}